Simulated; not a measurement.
{"formula": "LaTa3O9", "space_group": "P2_1/m", "property": "point defect", "of": {"defect": "O vacancy", "site": ["O", "2e", 0.0785, 0.25, 0.9875]}, "method": {"name": "r²SCAN supercell at one k-point, searched from several starting structures in PBEsol, corrected for its size, and set against HSE06's band edges", "program": "VASP 6.6.1, with our DFT code for the band edges and the permittivity, and pydefect 0.10.1 for the correction", "known_error": "Seven anion vacancies' levels were 0.6 eV from measured ones on average; formation energies were 0.5 eV off for Schottky and Frenkel pairs, nearly all in halides, and a like calculation of neutral oxygen vacancies was 0.8 eV off."}, "notes": ["In such a compound of Ta, HSE06's gap may be too wide as well as too narrow, and the levels' depths err with it. The edges' error also passes into the formation energies of charged states, and of those with a shallow or localised carrier.", "The remaining notes are on the crystal's structure and ground state.", "In a wide-gap oxide of Ti, V, Nb, Ta, Mo or W, the gap in r²SCAN is typically 0 to 15% below the measured edge of absorption, by our tests."], "caution": "Some of these results are doubtful; see the notes after them.", "values": {"host_band_gap_eV": 4.65, "stable_charges": [2, 1, 0], "further_charges_may_be_stable": true, "transition_levels": [{"charges": "+2/+1", "above_valence_band_eV": 4.64, "below_conduction_band_eV": 0.01, "kind": "shallow donor"}, {"charges": "+1/0", "above_valence_band_eV": 4.65, "below_conduction_band_eV": 0.0, "kind": "shallow donor"}], "formation_energy_with_fermi_level_at_valence_band_top_eV": {"+2": -7.23, "+1": -2.59, "0": 2.06}, "formation_energy_with_fermi_level_in_mid_gap_eV": -2.58, "growth_for_these_energies": {"favours_the_defect": "most", "chemical_potentials_from_elements_at_0_K_eV": {"O": -4.39}, "in_equilibrium_with": ["elemental Ta", "solid LaTaO₄ from the Materials Project"]}, "opposite_growth": {"chemical_potentials_from_elements_at_0_K_eV": {"O": -1.1}, "in_equilibrium_with": ["O₂ gas at 1000 K and 1 bar"], "adds_to_formation_energy_eV": 3.29}}, "structure": {"cell": {"a": 5.489, "b": 7.6, "c": 8.212, "beta": 92.32}, "sites": [["La", "2e", 0.0332, 0.25, 0.4348], ["Ta", "2a", 0, 0, 0], ["Ta", "4f", 0.4751, 0.0068, 0.6999], ["O", "2e", 0.0785, 0.25, 0.9875], ["O", "2e", 0.3637, 0.25, 0.6641], ["O", "2e", 0.449, 0.25, 0.3121], ["O", "4f", 0.1595, 0.5504, 0.7888], ["O", "4f", 0.27, 0.535, 0.4682], ["O", "4f", 0.3126, 0.5449, 0.1237]], "relaxed_in": "r²SCAN", "starting_structure": "a calculated one from the Alexandria database"}, "ground_state": {"method": "r²SCAN", "program": "our DFT code", "energy_above_hull_meV_per_atom": 0, "magnetic_order": "none"}, "notes_on_the_results": {"notes": ["By its imaginary polar vibration the perfect crystal would distort at 0 K, and these numbers are for the undistorted form.", "Charges from +2 to 0 were calculated, in a supercell of 104 atoms whose images lie 11.2 Å apart. There, at one mean-value k-point, away from Γ, VASP relaxed seven defect structures with PBEsol, and then, with r²SCAN, the best at each charge that the defect held. A relaxation stops, often at its first step in the second functional, once it is predicted to gain under 4 meV more in the first or 8 meV in the second, and that gain is counted. One that runs out of steps may have up to 50 meV left. The size correction (after Kumagai and Oba) uses a static permittivity taken as 30 to over 200 by axis. In our DFT code's perturbation theory with r²SCAN a polar vibration is imaginary, at 63i cm⁻¹, so the crystal has no static permittivity of its own, and that vibration is taken as real and very soft. Of three sites it is on the one that is lowest at a charge of +2, by 1.42 and 1.79 eV in PBEsol. Its other charges were started only there, and on another site its levels may differ. Of the six sites that O has, only three were calculated.", "Aligned by the mean electrostatic potential, HSE06's valence-band top lies 0.70 eV below r²SCAN's, and its conduction-band bottom 0.30 eV above r²SCAN's, whose gap is 3.65 eV with the supercell's settings. These values leave out spin–orbit coupling, which narrows the ground state's gap by 0.04 eV. Unless it is said below, a deep level stays put while those edges move, so its depth changes by that edge's shift.", "The level (+2/+1) is shallow: no deeper state of its electron was found by a search that began in PBEsol, and a hydrogen-like model with a calculated band mass of 0.82 free-electron masses binds it by under 0.01 eV. The level (+1/0) is shallow: no deeper state of its electron was found by a search that began in PBEsol, and a hydrogen-like model with a calculated band mass of 0.82 free-electron masses binds it by under 0.01 eV.", "At a charge of +2, its 2 nearest Ta (at first 1.95 Å away) move about 0.35 Å outwards.", "No run was made at a negative charge, since the search stops where PBEsol shows no level of the defect's own for more electrons, so such a state isn't ruled out.", "O₂ is taken as no richer than at 1000 K and 1 bar, and all else is at 0 K. With the Fermi level less than 3.62 eV above the valence-band top its energy is below zero, so it would form until it had pushed the Fermi level back."]}, "run_times": {"this_property": ["Our DFT code, HSE06 single point with band energies (26 atoms, 16 k-points, bands at 3 k-points): 1.9 min on 16 vCPUs (AMD EPYC).", "Our DFT code, r²SCAN single point with band energies (26 atoms, 54 k-points, bands at 4 k-points): 9 s on 16 vCPUs (AMD EPYC).", "Our DFT code, r²SCAN DFPT Γ-point phonons, permittivity and Born charges with their ground state (26 atoms, 24 k-points, further k-points of its own for the field's response): 81 s on 16 vCPUs (AMD EPYC).", "pydefect, finite-size charge corrections, 9 runs: 2 to 6 s each on 4 vCPUs, summing to 29 s.", "Its runs, timed or not, include those on the perfect crystal, and any on an element, but not those behind its hull of competing phases."]}}